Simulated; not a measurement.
{"material": "HfB₂ on Si(110)", "family": "metallic compounds on silicon and germanium", "design": {"semiconductor": "Si", "face": "(110)", "contact": "HfB2"}, "name": "HfB₂ on Si(110)", "semiconductor": "Si", "semiconductor_face": "(110)", "contact": "HfB2", "contact_structure": "AlB₂ type", "contact_space_group": "P6/mmm", "spin": "none, so any magnetic order is left out", "terminating_element": null, "segregated_element": null, "method": "Periodic cells of alternating semiconductor and contact, each with two interfaces and its own orientation of the contact, which takes the strain. The learned potential PET-MAD chose each cell's endings and arrangement. Our DFT code then relaxed all but the semiconductor's middle in r²SCAN (PAW, 480 eV). A barrier joins r²SCAN's Fermi level to the bulk's HSE06 band edges through the electrostatic potential in that middle, with spin–orbit coupling in the valence edge. It and the interface energy are means of the cell's two interfaces. The interface energy is against the bulk semiconductor and the strained contact, whose strain energy is the learned potential's, at the chemical potentials given, which are in the middle of any range that is left free, and against the pure element for any added atoms. That with no reservoir has each cell at the potentials that favour it least, of those that the two crystals allow. A relaxation has settled once its forces are under 0.12 eV/Å and the next step promises under 0.03 eV, or once they are under 0.35 eV/Å and two steps have gained under 0.03 eV.", "check_against_measurements": {"summary": "This method failed its comparison with measurements on such contacts. Against published barriers of 12 compound contacts on Si and Ge, half of them sputtered nitrides and most with one reading, it was 0.30 eV off (root mean square). The difference between two contacts was 0.36 eV off, which is worse than the 0.26 eV of predicting none, and had the right sign in only 7 of 18 pairs that differ by 0.2 eV or more. Three of the nitrides, including the worst miss, had an amorphous layer at the interface, which the calculation lacks, but it fails without them too. SiGe and interface energies are unchecked. So these values are this method's, and aren't known to be a real contact's.", "properties": {}}, "notes": ["every interface is clean and at 0 K; the search lets the outer 3 to 4 Å of each crystal mix, which for a reactive metal can take up most or all of the contact, as that may be only 11 Å thick", "the search is short and can miss the lowest arrangement, and the barriers have no image lowering or band bending", "the k-mesh is shifted to leave out the zone's centre, so states at a band's very edge aren't sampled; a negative barrier means that the Fermi level lies in the band, and its size is rough", "VASP supplied the band edges' small steps from the k-mesh to the true extrema, and the spin–orbit shift"], "electron_barrier_eV": 0.38, "hole_barrier_eV": 0.74, "hse06_band_gap_eV": 1.12, "interface_energy_J_per_m2": 1.73, "interface_energy_with_no_reservoir_J_per_m2": 3.23, "values_are": "means over the cells", "cells_without_a_result": 0, "barrier_standard_error_eV": 0.08, "barrier_standard_error_is": "from the 0.14 eV by which such a contact's cells usually scatter", "chemical_potentials_against_the_elements_eV": {"Si": 0.0, "Hf": -1.6, "B": -0.8}, "cells": [{"contact_face": "(0001)", "contact_strains_percent": [2.2, 0.1], "area_angstrom2": 104.6, "formula": "B96Hf60Si130", "electron_barrier_eV": 0.33, "hole_barrier_eV": 0.78, "interface_energy_J_per_m2": 1.6, "k_mesh": [6, 2, 1], "largest_force_eV_per_angstrom": 0.058, "relaxation_settled": true, "thickest_mixed_layer_angstrom": 0.0, "contact_atoms": 156, "contact_atoms_over_3.6_angstrom_from_the_semiconductors": 132, "structure_from_the_learned_potential": {"lattice_angstrom": [[0.0, 5.44, 0.0], [-19.232, 0.0, 0.0], [6.717, 2.699, 41.308]], "species": ["B", "B", "B", "B", "B", "B", "B", "B", "B", "B", "B", "B", "B", "B", "B", "B", "B", "B", "B", "B", "B", "B", "B", "B", "Hf", "Hf", "Hf", "Hf", "Hf", "Hf", "Hf", "Hf", "Hf", "Hf", "Hf", "Hf", "Si", "Si", "Si", "Si", "Si", "Si", "Si", "Si", "Si", "Si", "Si", "Si", "Si", "Si", "Si", "Si", "Si", "Si", "Si", "Si", "Si", "Si", "Si", "Si", "Si", "Si", "Si", "Si", "Si", "Si", "Si", "Si", "Si", "Si", "Si", "Si", "Si", "Si", "Si", "Si", "Si", "Si", "Si", "Si", "Si", "Si", "Si", "Si", "Si", "Si", "Si", "Si", "Si", "Si", "Si", "Si", "Si", "Si", "Si", "Si", "Si", "Si", "Si", "Si", "Si", "Si", "Si", "Si", "Si", "Si", "Si", "Si", "Si", "Si", "Si", "Si", "Si", "Si", "Si", "Si", "Si", "Si", "Si", "Si", "Si", "Si", "Si", "Si", "Si", "Si", "Si", "Si", "Si", "Si", "Si", "Si", "Si", "Si", "Si", "Si", "Si", "Si", "Si", "Si", "Si", "Si", "Si", "Si", "Si", "Si", "Si", "Si", "Si", "Si", "Si", "Si", "Si", "Si", "Si", "Si", "Si", "Si", "Si", "Si", "Si", "Si", "Si", "Si", "Si", "Si", "Hf", "Hf", "Hf", "Hf", "Hf", "Hf", "Hf", "Hf", "Hf", "Hf", "Hf", "Hf", "B", "B", "B", "B", "B", "B", "B", "B", "B", "B", "B", "B", "B", "B", "B", "B", "B", "B", "B", "B", "B", "B", "B", "B", "Hf", "Hf", "Hf", "Hf", "Hf", "Hf", "Hf", "Hf", "Hf", "Hf", "Hf", "Hf", "B", "B", "B", "B", "B", "B", "B", "B", "B", "B", "B", "B", "B", "B", "B", "B", "B", "B", "B", "B", "B", "B", "B", "B", "Hf", "Hf", "Hf", "Hf", "Hf", "Hf", "Hf", "Hf", "Hf", "Hf", "Hf", "Hf", "B", "B", "B", "B", "B", "B", "B", "B", "B", "B", "B", "B", "B", "B", "B", "B", "B", "B", "B", "B", "B", "B", "B", "B", "Hf", "Hf", "Hf", "Hf", "Hf", "Hf", "Hf", "Hf", "Hf", "Hf", "Hf", "Hf"], "cartesian_positions_angstrom": [[-7.034, 4.247, -15.514], [-0.632, 4.25, -15.51], [-0.65, 2.413, -15.504], [-7.017, 2.409, -15.509], [-10.236, 2.37, -15.483], [-16.66, 2.374, -15.478], [-3.834, 4.239, -15.498], [-18.262, 5.136, -15.486], [-8.636, 5.132, -15.492], [-8.636, 1.472, -15.489], [-18.26, 1.476, -15.483], [-2.242, 1.528, -15.491], [-2.235, 5.163, -15.491], [-5.426, 1.526, -15.494], [-5.433, 5.161, -15.494], [-13.447, 2.361, -15.441], [-10.242, 4.208, -15.458], [-16.652, 4.211, -15.452], [-3.834, 2.436, -15.471], [-11.843, 1.448, -15.431], [-15.05, 1.449, -15.428], [-11.843, 5.101, -15.429], [-15.052, 5.103, -15.426], [-13.446, 4.19, -15.412], [-8.601, 3.287, -13.924], [-18.296, 3.292, -13.919], [-2.183, 3.387, -13.827], [-5.483, 3.385, -13.829], [-11.806, 3.233, -13.795], [-15.088, 3.235, -13.793], [-0.659, 0.628, -13.788], [-7.005, 0.624, -13.792], [-3.834, 0.589, -13.78], [-10.204, 0.59, -13.72], [-16.688, 0.593, -13.716], [-13.445, 0.575, -13.679], [-18.904, 4.481, -11.758], [-8.004, 4.49, -11.765], [-2.584, 1.905, -11.692], [-5.089, 1.901, -11.691], [-3.836, 4.034, -11.688], [-17.028, 2.793, -11.648], [-9.873, 2.795, -11.652], [-13.448, 2.814, -11.622], [-15.24, 4.505, -11.539], [-11.657, 4.505, -11.541], [-7.752, 0.033, -9.671], [-19.158, 0.032, -9.67], [-9.641, 1.491, -9.663], [-17.268, 1.489, -9.662], [-13.454, 1.552, -9.606], [-1.974, 1.168, -9.585], [-5.702, 1.166, -9.583], [-3.838, 5.159, -9.569], [-15.341, 0.165, -9.523], [-11.567, 0.166, -9.524], [-1.894, 2.645, -7.725], [-5.788, 2.645, -7.726], [-19.22, 4.075, -7.743], [-7.693, 4.076, -7.744], [-9.631, 2.772, -7.694], [-17.282, 2.771, -7.693], [-11.532, 4.159, -7.662], [-15.38, 4.159, -7.661], [-13.456, 2.828, -7.654], [-3.84, 3.931, -7.63], [-13.459, 1.395, -5.775], [-9.604, 1.378, -5.782], [-5.78, 1.333, -5.771], [-1.906, 1.332, -5.77], [-17.314, 1.378, -5.782], [-11.535, 0.043, -5.74], [-7.697, -0.017, -5.789], [-3.844, -0.026, -5.784], [0.01, -0.018, -5.789], [-15.385, 0.043, -5.74], [-11.539, 4.08, -3.846], [-7.693, 4.08, -3.846], [-3.846, 4.08, -3.846], [0.0, 4.08, -3.846], [-15.386, 4.08, -3.846], [-9.616, 2.72, -3.846], [-5.77, 2.72, -3.846], [-1.923, 2.72, -3.846], [-17.309, 2.72, -3.846], [-13.462, 2.72, -3.846], [-9.616, 1.36, -1.923], [-5.77, 1.36, -1.923], [-1.923, 1.36, -1.923], [-17.309, 1.36, -1.923], [-13.462, 1.36, -1.923], [-7.693, 0.0, -1.923], [-3.846, 0.0, -1.923], [-19.232, 0.0, -1.923], [-15.386, 0.0, -1.923], [-11.539, 0.0, -1.923], [-7.693, 4.08, 0.0], [-3.846, 4.08, 0.0], [0.0, 4.08, 0.0], [-15.386, 4.08, 0.0], [-11.539, 4.08, 0.0], [-5.77, 2.72, 0.0], [-1.923, 2.72, 0.0], [-17.309, 2.72, 0.0], [-13.462, 2.72, 0.0], [-9.616, 2.72, 0.0], [-5.77, 1.36, 1.923], [-1.923, 1.36, 1.923], [-17.309, 1.36, 1.923], [-13.462, 1.36, 1.923], [-9.616, 1.36, 1.923], [-3.846, 0.0, 1.923], [-19.232, 0.0, 1.923], [-15.386, 0.0, 1.923], [-11.539, 0.0, 1.923], [-7.693, 0.0, 1.923], [-3.846, 4.08, 3.846], [0.0, 4.08, 3.846], [-15.386, 4.08, 3.846], [-11.539, 4.08, 3.846], [-7.693, 4.08, 3.846], [-1.923, 2.72, 3.846], [-17.309, 2.72, 3.846], [-13.462, 2.72, 3.846], [-9.616, 2.72, 3.846], [-5.77, 2.72, 3.846], [-1.926, 1.39, 5.773], [-17.304, 1.373, 5.779], [-13.48, 1.326, 5.768], [-9.604, 1.327, 5.768], [-5.78, 1.373, 5.78], [-0.003, 0.038, 5.741], [-15.398, -0.024, 5.791], [-11.543, -0.031, 5.786], [-7.688, -0.023, 5.791], [-3.852, 0.038, 5.742], [-11.545, 3.918, 7.627], [-1.93, 2.817, 7.654], [-19.238, 4.148, 7.659], [-3.853, 4.148, 7.66], [-17.337, 2.76, 7.691], [-5.754, 2.759, 7.693], [-7.691, 4.065, 7.741], [-15.399, 4.064, 7.741], [-13.493, 2.634, 7.723], [-9.598, 2.634, 7.724], [-0.046, 0.15, 9.522], [-3.82, 0.149, 9.524], [-11.547, 5.14, 9.567], [-13.411, 1.15, 9.578], [-9.682, 1.149, 9.579], [-1.932, 1.534, 9.602], [-5.743, 1.474, 9.659], [-17.352, 1.474, 9.657], [-15.462, 0.019, 9.667], [-7.633, 0.016, 9.67], [-0.139, 4.48, 11.537], [-3.713, 4.482, 11.541], [-1.929, 2.789, 11.621], [-17.586, 2.777, 11.646], [-5.503, 2.774, 11.651], [-11.546, 4.006, 11.684], [-12.796, 1.872, 11.689], [-10.29, 1.878, 11.69], [-15.718, 4.467, 11.757], [-7.368, 4.468, 11.76], [-1.93, 0.546, 13.673], [-17.916, 0.563, 13.71], [-5.173, 0.561, 13.714], [-11.541, 0.564, 13.779], [-14.716, 0.601, 13.785], [-8.368, 0.601, 13.79], [-3.572, 3.208, 13.793], [-0.289, 3.209, 13.792], [-13.19, 3.36, 13.825], [-9.894, 3.36, 13.827], [-16.312, 3.262, 13.918], [-6.777, 3.261, 13.922], [-1.929, 4.165, 15.409], [-0.324, 5.077, 15.423], [-3.535, 5.076, 15.426], [-0.325, 1.423, 15.424], [-3.532, 1.422, 15.428], [-11.542, 2.412, 15.468], [-5.134, 4.183, 15.454], [-17.954, 4.185, 15.449], [-1.93, 2.335, 15.438], [-13.142, 5.138, 15.488], [-13.134, 1.502, 15.488], [-9.944, 5.136, 15.492], [-9.949, 1.501, 15.492], [-16.346, 1.449, 15.48], [-6.739, 1.446, 15.487], [-16.346, 5.111, 15.482], [-6.742, 5.108, 15.489], [-11.541, 4.214, 15.496], [-17.948, 2.346, 15.475], [-5.142, 2.344, 15.48], [-14.726, 2.387, 15.501], [-8.36, 2.384, 15.507], [-14.742, 4.224, 15.505], [-8.342, 4.222, 15.511], [-0.333, 3.268, 17.165], [-17.962, 0.552, 17.181], [-3.526, 3.265, 17.169], [-1.93, 0.54, 17.159], [-6.731, 3.283, 17.205], [-5.127, 0.548, 17.188], [-9.946, 3.302, 17.217], [-8.339, 0.574, 17.215], [-13.137, 3.305, 17.213], [-11.541, 0.59, 17.214], [-16.356, 3.288, 17.197], [-14.745, 0.578, 17.208], [-17.959, 4.185, 18.91], [-16.355, 1.473, 18.919], [-1.929, 4.177, 18.904], [-0.33, 1.461, 18.904], [-5.127, 4.179, 18.921], [-3.527, 1.457, 18.911], [-8.33, 4.191, 18.938], [-6.728, 1.465, 18.932], [-11.538, 4.202, 18.939], [-9.935, 1.478, 18.941], [-14.749, 4.198, 18.927], [-13.141, 1.482, 18.934], [-17.959, 2.377, 18.91], [-16.354, 5.103, 18.92], [-1.929, 2.366, 18.903], [-0.33, 5.09, 18.905], [-5.128, 2.37, 18.921], [-3.528, 5.085, 18.911], [-8.333, 2.383, 18.938], [-6.73, 5.095, 18.933], [-11.539, 2.392, 18.94], [-9.936, 5.108, 18.94], [-14.748, 2.39, 18.927], [-13.142, 5.113, 18.934], [-0.33, 3.283, 20.637], [-17.96, 0.569, 20.639], [-3.53, 3.276, 20.649], [-1.931, 0.559, 20.641], [-6.728, 3.279, 20.666], [-5.129, 0.556, 20.658], [-9.932, 3.289, 20.668], [-8.329, 0.564, 20.669], [-13.143, 3.297, 20.657], [-11.537, 0.574, 20.663], [-16.355, 3.293, 20.644], [-14.749, 0.577, 20.651], [-17.955, 4.199, 22.365], [-16.352, 1.484, 22.368], [-1.929, 4.186, 22.373], [-0.327, 1.473, 22.367], [-5.13, 4.179, 22.394], [-3.53, 1.46, 22.384], [-8.327, 4.183, 22.401], [-6.728, 1.459, 22.401], [-11.535, 4.194, 22.387], [-9.93, 1.468, 22.396], [-14.748, 4.204, 22.372], [-13.141, 1.48, 22.38], [-17.955, 2.39, 22.366], [-16.352, 5.113, 22.367], [-1.928, 2.376, 22.373], [-0.326, 5.104, 22.368], [-5.13, 2.367, 22.394], [-3.53, 5.091, 22.384], [-8.329, 2.372, 22.4], [-6.729, 5.088, 22.402], [-11.537, 2.385, 22.386], [-9.932, 5.099, 22.396], [-14.748, 2.394, 22.373], [-13.143, 5.112, 22.38], [-0.322, 3.297, 24.094], [-17.947, 0.585, 24.092], [-3.533, 3.271, 24.12], [-1.929, 0.566, 24.103], [-6.73, 3.264, 24.149], [-5.134, 0.549, 24.138], [-9.93, 3.276, 24.127], [-8.327, 0.552, 24.142], [-13.146, 3.302, 24.102], [-11.536, 0.572, 24.111], [-16.352, 3.313, 24.096], [-14.756, 0.588, 24.097]]}, "structure_relaxed_in_r2scan": {"lattice_angstrom": [[0.0, 5.44, 0.0], [-19.232, 0.0, 0.0], [6.716, 2.703, 41.334]], "species": ["B", "B", "B", "B", "B", "B", "B", "B", "B", "B", "B", "B", "B", "B", "B", "B", "B", "B", "B", "B", "B", "B", "B", "B", "Hf", "Hf", "Hf", "Hf", "Hf", "Hf", "Hf", "Hf", "Hf", "Hf", "Hf", "Hf", "Si", "Si", "Si", "Si", "Si", "Si", "Si", "Si", "Si", "Si", "Si", "Si", "Si", "Si", "Si", "Si", "Si", "Si", "Si", "Si", "Si", "Si", "Si", "Si", "Si", "Si", "Si", "Si", "Si", "Si", "Si", "Si", "Si", "Si", "Si", "Si", "Si", "Si", "Si", "Si", "Si", "Si", "Si", "Si", "Si", "Si", "Si", "Si", "Si", "Si", "Si", "Si", "Si", "Si", "Si", "Si", "Si", "Si", "Si", "Si", "Si", "Si", "Si", "Si", "Si", "Si", "Si", "Si", "Si", "Si", "Si", "Si", "Si", "Si", "Si", "Si", "Si", "Si", "Si", "Si", "Si", "Si", "Si", "Si", "Si", "Si", "Si", "Si", "Si", "Si", "Si", "Si", "Si", "Si", "Si", "Si", "Si", "Si", "Si", "Si", "Si", "Si", "Si", "Si", "Si", "Si", "Si", "Si", "Si", "Si", "Si", "Si", "Si", "Si", "Si", "Si", "Si", "Si", "Si", "Si", "Si", "Si", "Si", "Si", "Si", "Si", "Si", "Si", "Si", "Si", "Hf", "Hf", "Hf", "Hf", "Hf", "Hf", "Hf", "Hf", "Hf", "Hf", "Hf", "Hf", "B", "B", "B", "B", "B", "B", "B", "B", "B", "B", "B", "B", "B", "B", "B", "B", "B", "B", "B", "B", "B", "B", "B", "B", "Hf", "Hf", "Hf", "Hf", "Hf", "Hf", "Hf", "Hf", "Hf", "Hf", "Hf", "Hf", "B", "B", "B", "B", "B", "B", "B", "B", "B", "B", "B", "B", "B", "B", "B", "B", "B", "B", "B", "B", "B", "B", "B", "B", "Hf", "Hf", "Hf", "Hf", "Hf", "Hf", "Hf", "Hf", "Hf", "Hf", "Hf", "Hf", "B", "B", "B", "B", "B", "B", "B", "B", "B", "B", "B", "B", "B", "B", "B", "B", "B", "B", "B", "B", "B", "B", "B", "B", "Hf", "Hf", "Hf", "Hf", "Hf", "Hf", "Hf", "Hf", "Hf", "Hf", "Hf", "Hf"], "cartesian_positions_angstrom": [[-7.032, 4.238, -15.522], [-0.638, 4.242, -15.518], [-0.65, 2.414, -15.506], [-7.021, 2.41, -15.51], [-10.241, 2.36, -15.484], [-16.658, 2.364, -15.48], [-3.836, 4.241, -15.496], [-18.265, 5.119, -15.499], [-8.636, 5.115, -15.504], [-8.639, 1.467, -15.498], [-18.262, 1.47, -15.492], [-2.246, 1.526, -15.497], [-2.239, 5.158, -15.492], [-5.426, 1.524, -15.499], [-5.433, 5.157, -15.494], [-13.449, 2.354, -15.439], [-10.243, 4.192, -15.465], [-16.655, 4.195, -15.461], [-3.836, 2.438, -15.488], [-11.845, 1.441, -15.436], [-15.053, 1.442, -15.434], [-11.843, 5.086, -15.433], [-15.055, 5.088, -15.431], [-13.449, 4.176, -15.419], [-8.598, 3.28, -13.922], [-18.303, 3.284, -13.919], [-2.193, 3.369, -13.824], [-5.479, 3.367, -13.827], [-11.801, 3.233, -13.79], [-15.097, 3.234, -13.788], [-0.649, 0.617, -13.806], [-7.022, 0.615, -13.81], [-3.837, 0.604, -13.791], [-10.193, 0.578, -13.727], [-16.705, 0.581, -13.724], [-13.449, 0.558, -13.69], [-18.974, 4.449, -11.76], [-7.94, 4.455, -11.764], [-2.613, 1.921, -11.667], [-5.065, 1.921, -11.669], [-3.839, 4.055, -11.673], [-17.053, 2.792, -11.649], [-9.852, 2.795, -11.651], [-13.452, 2.847, -11.607], [-15.253, 4.488, -11.519], [-11.651, 4.49, -11.52], [-7.752, 0.028, -9.664], [-19.161, 0.026, -9.663], [-9.639, 1.483, -9.666], [-17.273, 1.48, -9.666], [-13.456, 1.556, -9.604], [-1.973, 1.176, -9.568], [-5.708, 1.177, -9.57], [-3.841, 5.175, -9.555], [-15.342, 0.165, -9.514], [-11.569, 0.166, -9.514], [-1.893, 2.647, -7.716], [-5.791, 2.647, -7.717], [-19.223, 4.077, -7.736], [-7.693, 4.079, -7.736], [-9.628, 2.768, -7.696], [-17.288, 2.766, -7.696], [-11.531, 4.158, -7.659], [-15.385, 4.157, -7.659], [-13.458, 2.827, -7.651], [-3.842, 3.93, -7.624], [-13.46, 1.394, -5.773], [-9.604, 1.378, -5.782], [-5.782, 1.333, -5.768], [-1.905, 1.333, -5.768], [-17.316, 1.378, -5.782], [-11.533, 0.043, -5.739], [-7.696, -0.017, -5.786], [-3.844, -0.024, -5.784], [0.009, -0.018, -5.786], [-15.386, 0.043, -5.739], [-11.539, 4.08, -3.846], [-7.693, 4.08, -3.846], [-3.846, 4.08, -3.846], [0.0, 4.08, -3.846], [-15.386, 4.08, -3.846], [-9.616, 2.72, -3.846], [-5.77, 2.72, -3.846], [-1.923, 2.72, -3.846], [-17.309, 2.72, -3.846], [-13.462, 2.72, -3.846], [-9.616, 1.36, -1.923], [-5.77, 1.36, -1.923], [-1.923, 1.36, -1.923], [-17.309, 1.36, -1.923], [-13.462, 1.36, -1.923], [-7.693, 0.0, -1.923], [-3.846, 0.0, -1.923], [-19.232, 0.0, -1.923], [-15.386, 0.0, -1.923], [-11.539, 0.0, -1.923], [-7.693, 4.08, 0.0], [-3.846, 4.08, 0.0], [0.0, 4.08, 0.0], [-15.386, 4.08, 0.0], [-11.539, 4.08, 0.0], [-5.77, 2.72, 0.0], [-1.923, 2.72, 0.0], [-17.309, 2.72, 0.0], [-13.462, 2.72, 0.0], [-9.616, 2.72, 0.0], [-5.77, 1.36, 1.923], [-1.923, 1.36, 1.923], [-17.309, 1.36, 1.923], [-13.462, 1.36, 1.923], [-9.616, 1.36, 1.923], [-3.846, 0.0, 1.923], [-19.232, 0.0, 1.923], [-15.386, 0.0, 1.923], [-11.539, 0.0, 1.923], [-7.693, 0.0, 1.923], [-3.846, 4.08, 3.846], [0.0, 4.08, 3.846], [-15.386, 4.08, 3.846], [-11.539, 4.08, 3.846], [-7.693, 4.08, 3.846], [-1.923, 2.72, 3.846], [-17.309, 2.72, 3.846], [-13.462, 2.72, 3.846], [-9.616, 2.72, 3.846], [-5.77, 2.72, 3.846], [-1.925, 1.389, 5.77], [-17.301, 1.374, 5.78], [-13.48, 1.328, 5.766], [-9.602, 1.329, 5.766], [-5.781, 1.374, 5.78], [0.002, 0.04, 5.739], [-15.394, -0.022, 5.786], [-11.541, -0.027, 5.783], [-7.688, -0.022, 5.786], [-3.852, 0.039, 5.739], [-11.541, 3.922, 7.619], [-1.926, 2.82, 7.648], [-19.232, 4.149, 7.655], [-3.854, 4.149, 7.656], [-17.329, 2.76, 7.693], [-5.756, 2.759, 7.694], [-7.691, 4.07, 7.733], [-15.393, 4.07, 7.733], [-13.491, 2.64, 7.714], [-9.592, 2.639, 7.714], [-0.041, 0.155, 9.51], [-3.814, 0.155, 9.511], [-11.542, 5.163, 9.55], [-13.41, 1.165, 9.564], [-9.675, 1.165, 9.564], [-1.928, 1.545, 9.598], [-5.744, 1.471, 9.662], [-17.343, 1.471, 9.66], [-15.455, 0.018, 9.659], [-7.631, 0.017, 9.662], [-0.128, 4.476, 11.512], [-3.726, 4.477, 11.514], [-1.928, 2.832, 11.601], [-17.561, 2.78, 11.643], [-5.526, 2.781, 11.644], [-11.542, 4.038, 11.666], [-12.769, 1.904, 11.663], [-10.317, 1.905, 11.663], [-15.646, 4.439, 11.753], [-7.447, 4.435, 11.756], [-1.928, 0.539, 13.68], [-17.903, 0.562, 13.715], [-5.183, 0.56, 13.718], [-11.54, 0.586, 13.782], [-14.727, 0.6, 13.798], [-8.355, 0.597, 13.802], [-3.576, 3.215, 13.782], [-0.279, 3.216, 13.779], [-13.184, 3.352, 13.818], [-9.898, 3.35, 13.819], [-16.305, 3.266, 13.91], [-6.778, 3.263, 13.914], [-1.928, 4.157, 15.409], [-0.322, 5.07, 15.422], [-3.534, 5.068, 15.424], [-0.324, 1.424, 15.424], [-3.532, 1.423, 15.426], [-11.54, 2.42, 15.479], [-5.133, 4.174, 15.456], [-17.953, 4.176, 15.451], [-1.928, 2.336, 15.43], [-13.137, 5.141, 15.483], [-13.13, 1.508, 15.488], [-9.944, 5.139, 15.485], [-9.951, 1.507, 15.49], [-16.347, 1.452, 15.483], [-6.738, 1.449, 15.488], [-16.344, 5.101, 15.49], [-6.741, 5.097, 15.494], [-11.54, 4.223, 15.487], [-17.95, 2.345, 15.47], [-5.135, 2.342, 15.475], [-14.727, 2.396, 15.497], [-8.356, 2.393, 15.501], [-14.738, 4.223, 15.509], [-8.344, 4.221, 15.514], [-0.329, 3.265, 17.179], [-17.958, 0.552, 17.188], [-3.528, 3.262, 17.184], [-1.929, 0.538, 17.16], [-6.733, 3.28, 17.221], [-5.128, 0.548, 17.194], [-9.942, 3.302, 17.226], [-8.338, 0.574, 17.221], [-13.137, 3.305, 17.221], [-11.539, 0.591, 17.211], [-16.351, 3.285, 17.214], [-14.744, 0.579, 17.214], [-17.961, 4.186, 18.92], [-16.356, 1.472, 18.927], [-1.93, 4.176, 18.914], [-0.331, 1.46, 18.912], [-5.127, 4.178, 18.93], [-3.527, 1.456, 18.917], [-8.332, 4.192, 18.947], [-6.728, 1.464, 18.939], [-11.539, 4.203, 18.947], [-9.936, 1.48, 18.945], [-14.748, 4.199, 18.937], [-13.142, 1.484, 18.94], [-17.96, 2.376, 18.921], [-16.353, 5.103, 18.927], [-1.929, 2.366, 18.915], [-0.33, 5.088, 18.91], [-5.128, 2.368, 18.932], [-3.527, 5.084, 18.916], [-8.335, 2.382, 18.948], [-6.731, 5.094, 18.939], [-11.539, 2.392, 18.946], [-9.937, 5.108, 18.946], [-14.746, 2.39, 18.937], [-13.142, 5.112, 18.94], [-0.329, 3.281, 20.646], [-17.959, 0.568, 20.647], [-3.531, 3.273, 20.657], [-1.931, 0.556, 20.648], [-6.729, 3.276, 20.674], [-5.129, 0.553, 20.665], [-9.933, 3.288, 20.676], [-8.331, 0.561, 20.677], [-13.142, 3.296, 20.665], [-11.537, 0.573, 20.669], [-16.355, 3.292, 20.654], [-14.75, 0.576, 20.658], [-17.956, 4.2, 22.378], [-16.354, 1.483, 22.376], [-1.932, 4.184, 22.384], [-0.328, 1.472, 22.376], [-5.133, 4.176, 22.405], [-3.532, 1.459, 22.392], [-8.328, 4.18, 22.41], [-6.73, 1.457, 22.408], [-11.536, 4.193, 22.396], [-9.931, 1.466, 22.402], [-14.75, 4.204, 22.383], [-13.144, 1.48, 22.386], [-17.955, 2.388, 22.377], [-16.353, 5.112, 22.377], [-1.929, 2.374, 22.383], [-0.325, 5.102, 22.375], [-5.133, 2.364, 22.406], [-3.532, 5.088, 22.391], [-8.33, 2.369, 22.412], [-6.731, 5.086, 22.407], [-11.539, 2.383, 22.395], [-9.932, 5.096, 22.402], [-14.75, 2.393, 22.383], [-13.146, 5.11, 22.386], [-0.322, 3.294, 24.102], [-17.95, 0.583, 24.097], [-3.532, 3.268, 24.129], [-1.927, 0.56, 24.102], [-6.731, 3.259, 24.163], [-5.132, 0.543, 24.139], [-9.934, 3.273, 24.135], [-8.331, 0.546, 24.144], [-13.149, 3.3, 24.109], [-11.541, 0.566, 24.109], [-16.353, 3.311, 24.113], [-14.755, 0.586, 24.102]]}}, {"contact_face": "(0001)", "contact_strains_percent": [0.1, -1.9], "area_angstrom2": 83.7, "formula": "B80Hf50Si104", "electron_barrier_eV": 0.37, "hole_barrier_eV": 0.75, "interface_energy_J_per_m2": 1.74, "k_mesh": [6, 2, 1], "largest_force_eV_per_angstrom": 0.063, "relaxation_settled": true, "thickest_mixed_layer_angstrom": 0.0, "contact_atoms": 130, "contact_atoms_over_3.6_angstrom_from_the_semiconductors": 110, "structure_from_the_learned_potential": {"lattice_angstrom": [[0.0, 5.44, 0.0], [-15.386, 0.0, 0.0], [-0.393, 2.668, 41.48]], "species": ["B", "B", "B", "B", "B", "B", "B", "B", "B", "B", "B", "B", "B", "B", "B", "B", "B", "B", "B", "B", "Hf", "Hf", "Hf", "Hf", "Hf", "Hf", "Hf", "Hf", "Hf", "Hf", "Si", "Si", "Si", "Si", "Si", "Si", "Si", "Si", "Si", "Si", "Si", "Si", "Si", "Si", "Si", "Si", "Si", "Si", "Si", "Si", "Si", "Si", "Si", "Si", "Si", "Si", "Si", "Si", "Si", "Si", "Si", "Si", "Si", "Si", "Si", "Si", "Si", "Si", "Si", "Si", "Si", "Si", "Si", "Si", "Si", "Si", "Si", "Si", "Si", "Si", "Si", "Si", "Si", "Si", "Si", "Si", "Si", "Si", "Si", "Si", "Si", "Si", "Si", "Si", "Si", "Si", "Si", "Si", "Si", "Si", "Si", "Si", "Si", "Si", "Si", "Si", "Si", "Si", "Si", "Si", "Si", "Si", "Si", "Si", "Si", "Si", "Si", "Si", "Si", "Si", "Si", "Si", "Si", "Si", "Si", "Si", "Si", "Si", "Si", "Si", "Si", "Si", "Si", "Si", "Hf", "Hf", "Hf", "Hf", "Hf", "Hf", "Hf", "Hf", "Hf", "Hf", "B", "B", "B", "B", "B", "B", "B", "B", "B", "B", "B", "B", "B", "B", "B", "B", "B", "B", "B", "B", "Hf", "Hf", "Hf", "Hf", "Hf", "Hf", "Hf", "Hf", "Hf", "Hf", "B", "B", "B", "B", "B", "B", "B", "B", "B", "B", "B", "B", "B", "B", "B", "B", "B", "B", "B", "B", "Hf", "Hf", "Hf", "Hf", "Hf", "Hf", "Hf", "Hf", "Hf", "Hf", "B", "B", "B", "B", "B", "B", "B", "B", "B", "B", "B", "B", "B", "B", "B", "B", "B", "B", "B", "B", "Hf", "Hf", "Hf", "Hf", "Hf", "Hf", "Hf", "Hf", "Hf", "Hf"], "cartesian_positions_angstrom": [[-14.22, 2.49, -15.539], [-4.993, 2.491, -15.539], [-14.232, 4.334, -15.538], [-4.98, 4.335, -15.537], [-11.14, 4.363, -15.529], [-8.072, 4.363, -15.529], [-1.914, 2.499, -15.524], [-12.68, 5.258, -15.524], [-6.532, 5.258, -15.524], [-0.375, 1.586, -15.522], [-12.677, 1.609, -15.521], [-3.451, 1.586, -15.522], [-6.535, 1.609, -15.522], [-0.383, 5.213, -15.519], [-3.444, 5.214, -15.518], [-11.138, 2.521, -15.506], [-8.075, 2.521, -15.506], [-9.606, 5.271, -15.502], [-1.913, 4.311, -15.502], [-9.606, 1.63, -15.491], [-12.694, 3.454, -13.923], [-6.518, 3.454, -13.924], [-3.497, 3.362, -13.828], [-0.329, 3.362, -13.828], [-9.606, 3.502, -13.811], [-14.236, 0.682, -13.79], [-4.974, 0.682, -13.789], [-1.912, 0.719, -13.774], [-11.15, 0.712, -13.736], [-8.058, 0.713, -13.737], [-13.222, 2.257, -11.75], [-5.979, 2.265, -11.75], [-0.66, 4.847, -11.676], [-3.161, 4.848, -11.673], [-7.805, 3.986, -11.658], [-11.401, 3.989, -11.656], [-1.915, 2.728, -11.658], [-9.606, 2.293, -11.53], [-11.536, 5.294, -9.657], [-7.682, 5.295, -9.66], [-13.421, 1.307, -9.644], [-5.795, 1.307, -9.646], [-3.766, 0.154, -9.567], [-0.064, 0.156, -9.568], [-1.916, 1.608, -9.546], [-9.609, 1.189, -9.523], [-5.761, 2.715, -7.73], [-13.459, 2.716, -7.73], [-3.856, 4.137, -7.706], [-15.363, 4.139, -7.706], [-9.61, 2.658, -7.673], [-11.524, 4.024, -7.688], [-7.694, 4.024, -7.69], [-1.917, 2.848, -7.613], [-13.453, 1.372, -5.783], [-9.612, 1.329, -5.749], [-5.772, 1.371, -5.783], [-1.919, 1.374, -5.773], [-11.542, -0.015, -5.781], [-7.684, -0.016, -5.782], [-3.856, 0.022, -5.763], [0.016, 0.023, -5.762], [-11.539, 4.08, -3.846], [-7.693, 4.08, -3.846], [-3.846, 4.08, -3.846], [0.0, 4.08, -3.846], [-9.616, 2.72, -3.846], [-5.77, 2.72, -3.846], [-1.923, 2.72, -3.846], [-13.462, 2.72, -3.846], [-9.616, 1.36, -1.923], [-5.77, 1.36, -1.923], [-1.923, 1.36, -1.923], [-13.462, 1.36, -1.923], [-7.693, 0.0, -1.923], [-3.846, 0.0, -1.923], [0.0, 0.0, -1.923], [-11.539, 0.0, -1.923], [-7.693, 4.08, 0.0], [-3.846, 4.08, 0.0], [0.0, 4.08, 0.0], [-11.539, 4.08, 0.0], [-5.77, 2.72, 0.0], [-1.923, 2.72, 0.0], [-13.462, 2.72, 0.0], [-9.616, 2.72, 0.0], [-5.77, 1.36, 1.923], [-1.923, 1.36, 1.923], [-13.462, 1.36, 1.923], [-9.616, 1.36, 1.923], [-3.846, 0.0, 1.923], [0.0, 0.0, 1.923], [-11.539, 0.0, 1.923], [-7.693, 0.0, 1.923], [-3.846, 4.08, 3.846], [0.0, 4.08, 3.846], [-11.539, 4.08, 3.846], [-7.693, 4.08, 3.846], [-1.923, 2.72, 3.846], [-13.462, 2.72, 3.846], [-9.616, 2.72, 3.846], [-5.77, 2.72, 3.846], [-1.912, 1.34, 5.764], [-13.469, 1.377, 5.783], [-9.614, 1.377, 5.783], [-5.786, 1.339, 5.764], [0.004, -0.009, 5.781], [-11.543, 0.032, 5.747], [-7.703, -0.009, 5.781], [-3.85, -0.012, 5.772], [-3.853, 3.955, 7.614], [-9.631, 2.779, 7.687], [-13.46, 2.779, 7.687], [-11.545, 4.147, 7.673], [-15.392, 4.089, 7.728], [-7.697, 4.089, 7.728], [-5.793, 2.667, 7.703], [-1.912, 2.667, 7.704], [-11.548, 0.173, 9.526], [-3.855, 5.193, 9.548], [-2.0, 1.203, 9.561], [-5.708, 1.204, 9.56], [-7.736, 0.052, 9.644], [-15.358, 0.051, 9.644], [-9.619, 1.505, 9.655], [-13.475, 1.506, 9.655], [-11.54, 4.507, 11.534], [-3.853, 4.063, 11.657], [-9.745, 2.816, 11.653], [-13.339, 2.813, 11.654], [-2.601, 1.944, 11.671], [-5.101, 1.938, 11.671], [-7.919, 4.537, 11.75], [-15.163, 4.539, 11.75], [-9.992, 0.64, 13.73], [-13.09, 0.64, 13.73], [-3.848, 0.637, 13.773], [-6.91, 0.672, 13.788], [-0.788, 0.674, 13.789], [-11.543, 3.291, 13.812], [-2.266, 3.43, 13.826], [-5.432, 3.43, 13.825], [-8.453, 3.336, 13.922], [-14.631, 3.337, 13.922], [-11.542, 5.162, 15.487], [-3.848, 2.48, 15.499], [-11.542, 1.518, 15.497], [-10.01, 4.27, 15.503], [-13.073, 4.27, 15.503], [-5.38, 1.576, 15.516], [-2.317, 1.576, 15.516], [-8.469, 5.183, 15.518], [-5.387, 5.204, 15.519], [-14.614, 5.182, 15.519], [-2.311, 5.204, 15.52], [-8.466, 1.532, 15.52], [-14.616, 1.532, 15.52], [-3.848, 4.291, 15.521], [-10.007, 2.426, 15.525], [-13.077, 2.426, 15.525], [-6.915, 2.455, 15.534], [-0.783, 2.455, 15.536], [-6.927, 4.301, 15.536], [-0.77, 4.3, 15.536], [-14.614, 3.366, 17.25], [-13.075, 0.636, 17.244], [-2.314, 3.378, 17.255], [-0.771, 0.652, 17.254], [-5.383, 3.378, 17.255], [-3.848, 0.664, 17.254], [-8.468, 3.367, 17.25], [-6.925, 0.653, 17.254], [-11.541, 3.357, 17.245], [-10.006, 0.636, 17.244], [-13.077, 4.272, 18.993], [-11.539, 1.553, 18.992], [-0.768, 4.277, 18.996], [-14.615, 1.555, 18.994], [-3.847, 4.282, 18.997], [-2.308, 1.561, 18.997], [-6.925, 4.279, 18.996], [-5.385, 1.562, 18.998], [-10.002, 4.273, 18.993], [-8.464, 1.557, 18.994], [-13.077, 2.455, 18.993], [-11.539, 5.173, 18.994], [-0.769, 2.461, 18.995], [-14.615, 5.177, 18.995], [-3.847, 2.464, 18.998], [-2.308, 5.183, 18.996], [-6.925, 2.463, 18.996], [-5.386, 5.184, 18.996], [-10.002, 2.456, 18.993], [-8.464, 5.178, 18.996], [-14.615, 3.368, 20.739], [-13.076, 0.649, 20.738], [-2.307, 3.37, 20.74], [-0.768, 0.648, 20.739], [-5.386, 3.372, 20.74], [-3.847, 0.65, 20.739], [-8.464, 3.372, 20.74], [-6.925, 0.652, 20.739], [-11.539, 3.369, 20.738], [-10.001, 0.651, 20.739], [-13.075, 4.28, 22.482], [-11.538, 1.562, 22.483], [-0.767, 4.274, 22.482], [-14.614, 1.555, 22.482], [-3.845, 4.275, 22.482], [-2.306, 1.554, 22.48], [-6.924, 4.281, 22.483], [-5.385, 1.557, 22.483], [-10.0, 4.284, 22.483], [-8.462, 1.563, 22.484], [-13.075, 2.462, 22.483], [-11.538, 5.184, 22.484], [-0.768, 2.456, 22.481], [-14.614, 5.179, 22.482], [-3.845, 2.457, 22.481], [-2.307, 5.176, 22.481], [-6.924, 2.463, 22.483], [-5.386, 5.18, 22.482], [-10.0, 2.465, 22.484], [-8.462, 5.186, 22.484], [-14.616, 3.367, 24.227], [-13.072, 0.653, 24.231], [-2.307, 3.356, 24.228], [-0.772, 0.642, 24.226], [-5.383, 3.368, 24.227], [-3.841, 0.642, 24.226], [-8.465, 3.385, 24.236], [-6.927, 0.654, 24.231], [-11.534, 3.384, 24.235], [-10.0, 0.663, 24.234]]}, "structure_relaxed_in_r2scan": {"lattice_angstrom": [[0.0, 5.44, 0.0], [-15.386, 0.0, 0.0], [-0.395, 2.659, 41.528]], "species": ["B", "B", "B", "B", "B", "B", "B", "B", "B", "B", "B", "B", "B", "B", "B", "B", "B", "B", "B", "B", "Hf", "Hf", "Hf", "Hf", "Hf", "Hf", "Hf", "Hf", "Hf", "Hf", "Si", "Si", "Si", "Si", "Si", "Si", "Si", "Si", "Si", "Si", "Si", "Si", "Si", "Si", "Si", "Si", "Si", "Si", "Si", "Si", "Si", "Si", "Si", "Si", "Si", "Si", "Si", "Si", "Si", "Si", "Si", "Si", "Si", "Si", "Si", "Si", "Si", "Si", "Si", "Si", "Si", "Si", "Si", "Si", "Si", "Si", "Si", "Si", "Si", "Si", "Si", "Si", "Si", "Si", "Si", "Si", "Si", "Si", "Si", "Si", "Si", "Si", "Si", "Si", "Si", "Si", "Si", "Si", "Si", "Si", "Si", "Si", "Si", "Si", "Si", "Si", "Si", "Si", "Si", "Si", "Si", "Si", "Si", "Si", "Si", "Si", "Si", "Si", "Si", "Si", "Si", "Si", "Si", "Si", "Si", "Si", "Si", "Si", "Si", "Si", "Si", "Si", "Si", "Si", "Hf", "Hf", "Hf", "Hf", "Hf", "Hf", "Hf", "Hf", "Hf", "Hf", "B", "B", "B", "B", "B", "B", "B", "B", "B", "B", "B", "B", "B", "B", "B", "B", "B", "B", "B", "B", "Hf", "Hf", "Hf", "Hf", "Hf", "Hf", "Hf", "Hf", "Hf", "Hf", "B", "B", "B", "B", "B", "B", "B", "B", "B", "B", "B", "B", "B", "B", "B", "B", "B", "B", "B", "B", "Hf", "Hf", "Hf", "Hf", "Hf", "Hf", "Hf", "Hf", "Hf", "Hf", "B", "B", "B", "B", "B", "B", "B", "B", "B", "B", "B", "B", "B", "B", "B", "B", "B", "B", "B", "B", "Hf", "Hf", "Hf", "Hf", "Hf", "Hf", "Hf", "Hf", "Hf", "Hf"], "cartesian_positions_angstrom": [[-14.223, 2.499, -15.55], [-4.99, 2.5, -15.55], [-14.229, 4.332, -15.539], [-4.984, 4.332, -15.539], [-11.137, 4.369, -15.532], [-8.076, 4.37, -15.532], [-1.914, 2.498, -15.524], [-12.68, 5.262, -15.531], [-6.534, 5.263, -15.531], [-0.376, 1.587, -15.523], [-12.678, 1.621, -15.534], [-3.452, 1.588, -15.523], [-6.535, 1.621, -15.534], [-0.382, 5.216, -15.527], [-3.445, 5.216, -15.527], [-11.137, 2.535, -15.518], [-8.076, 2.536, -15.517], [-9.607, 5.279, -15.503], [-1.914, 4.305, -15.519], [-9.607, 1.637, -15.498], [-12.696, 3.458, -13.921], [-6.518, 3.459, -13.92], [-3.491, 3.376, -13.834], [-0.336, 3.376, -13.834], [-9.607, 3.492, -13.821], [-14.226, 0.687, -13.809], [-4.988, 0.687, -13.809], [-1.914, 0.695, -13.79], [-11.167, 0.719, -13.743], [-8.047, 0.72, -13.742], [-13.292, 2.28, -11.749], [-5.931, 2.277, -11.749], [-0.689, 4.833, -11.657], [-3.143, 4.832, -11.658], [-7.788, 3.968, -11.642], [-11.429, 3.968, -11.642], [-1.915, 2.701, -11.652], [-9.609, 2.315, -11.512], [-11.541, 5.294, -9.654], [-7.682, 5.293, -9.654], [-13.42, 1.308, -9.635], [-5.802, 1.306, -9.635], [-3.778, 0.14, -9.556], [-0.058, 0.141, -9.555], [-1.918, 1.585, -9.538], [-9.611, 1.186, -9.522], [-5.764, 2.707, -7.721], [-13.46, 2.708, -7.721], [-3.861, 4.127, -7.7], [-15.362, 4.127, -7.699], [-9.612, 2.653, -7.675], [-11.529, 4.02, -7.686], [-7.694, 4.02, -7.686], [-1.919, 2.839, -7.611], [-13.455, 1.367, -5.778], [-9.614, 1.328, -5.748], [-5.772, 1.367, -5.778], [-1.921, 1.368, -5.769], [-11.542, -0.018, -5.782], [-7.686, -0.018, -5.782], [-3.86, 0.018, -5.763], [0.017, 0.018, -5.762], [-11.539, 4.08, -3.846], [-7.693, 4.08, -3.846], [-3.846, 4.08, -3.846], [0.0, 4.08, -3.846], [-9.616, 2.72, -3.846], [-5.77, 2.72, -3.846], [-1.923, 2.72, -3.846], [-13.462, 2.72, -3.846], [-9.616, 1.36, -1.923], [-5.77, 1.36, -1.923], [-1.923, 1.36, -1.923], [-13.462, 1.36, -1.923], [-7.693, 0.0, -1.923], [-3.846, 0.0, -1.923], [0.0, 0.0, -1.923], [-11.539, 0.0, -1.923], [-7.693, 4.08, 0.0], [-3.846, 4.08, 0.0], [0.0, 4.08, 0.0], [-11.539, 4.08, 0.0], [-5.77, 2.72, 0.0], [-1.923, 2.72, 0.0], [-13.462, 2.72, 0.0], [-9.616, 2.72, 0.0], [-5.77, 1.36, 1.923], [-1.923, 1.36, 1.923], [-13.462, 1.36, 1.923], [-9.616, 1.36, 1.923], [-3.846, 0.0, 1.923], [0.0, 0.0, 1.923], [-11.539, 0.0, 1.923], [-7.693, 0.0, 1.923], [-3.846, 4.08, 3.846], [0.0, 4.08, 3.846], [-11.539, 4.08, 3.846], [-7.693, 4.08, 3.846], [-1.923, 2.72, 3.846], [-13.462, 2.72, 3.846], [-9.616, 2.72, 3.846], [-5.77, 2.72, 3.846], [-1.909, 1.341, 5.76], [-13.468, 1.377, 5.779], [-9.613, 1.377, 5.779], [-5.786, 1.34, 5.76], [0.004, -0.007, 5.775], [-11.541, 0.032, 5.745], [-7.7, -0.007, 5.775], [-3.848, -0.008, 5.767], [-3.849, 3.958, 7.604], [-9.624, 2.779, 7.681], [-13.459, 2.779, 7.681], [-11.542, 4.144, 7.669], [-15.389, 4.091, 7.715], [-7.694, 4.091, 7.715], [-5.791, 2.672, 7.693], [-1.906, 2.672, 7.693], [-11.543, 0.173, 9.513], [-3.85, 5.212, 9.529], [-1.99, 1.216, 9.545], [-5.71, 1.216, 9.546], [-7.734, 0.052, 9.625], [-15.352, 0.051, 9.626], [-9.614, 1.504, 9.646], [-13.472, 1.503, 9.647], [-11.541, 4.484, 11.501], [-3.85, 4.093, 11.638], [-9.722, 2.83, 11.63], [-13.361, 2.83, 11.63], [-2.622, 1.964, 11.646], [-5.078, 1.963, 11.646], [-7.861, 4.518, 11.736], [-15.227, 4.514, 11.737], [-9.981, 0.636, 13.727], [-13.1, 0.636, 13.727], [-3.848, 0.66, 13.775], [-6.921, 0.669, 13.793], [-0.774, 0.669, 13.793], [-11.541, 3.303, 13.806], [-2.27, 3.421, 13.818], [-5.426, 3.421, 13.819], [-8.451, 3.337, 13.906], [-14.629, 3.337, 13.906], [-11.54, 5.158, 15.481], [-3.848, 2.49, 15.502], [-11.54, 1.516, 15.486], [-10.01, 4.26, 15.5], [-13.071, 4.26, 15.501], [-5.379, 1.58, 15.51], [-2.316, 1.579, 15.51], [-8.469, 5.174, 15.516], [-5.385, 5.208, 15.507], [-14.612, 5.174, 15.516], [-2.31, 5.208, 15.506], [-8.467, 1.533, 15.514], [-14.614, 1.533, 15.514], [-3.848, 4.297, 15.507], [-10.01, 2.426, 15.515], [-13.071, 2.426, 15.515], [-6.918, 2.463, 15.522], [-0.777, 2.463, 15.522], [-6.924, 4.296, 15.533], [-0.771, 4.296, 15.533], [-14.614, 3.363, 17.266], [-13.074, 0.635, 17.254], [-2.311, 3.378, 17.265], [-0.771, 0.652, 17.262], [-5.384, 3.378, 17.266], [-3.847, 0.663, 17.256], [-8.466, 3.364, 17.266], [-6.924, 0.652, 17.261], [-11.54, 3.353, 17.259], [-10.006, 0.636, 17.255], [-13.078, 4.27, 19.004], [-11.54, 1.551, 19.001], [-0.769, 4.276, 19.006], [-14.615, 1.552, 19.004], [-3.848, 4.281, 19.005], [-2.309, 1.56, 19.003], [-6.926, 4.278, 19.006], [-5.386, 1.561, 19.004], [-10.002, 4.271, 19.004], [-8.465, 1.554, 19.004], [-13.077, 2.455, 19.005], [-11.54, 5.173, 19.0], [-0.77, 2.461, 19.006], [-14.616, 5.177, 19.004], [-3.848, 2.465, 19.006], [-2.309, 5.183, 19.003], [-6.925, 2.463, 19.006], [-5.386, 5.184, 19.004], [-10.003, 2.456, 19.005], [-8.464, 5.178, 19.003], [-14.616, 3.366, 20.753], [-13.077, 0.646, 20.753], [-2.309, 3.366, 20.755], [-0.77, 0.645, 20.752], [-5.386, 3.37, 20.755], [-3.847, 0.649, 20.752], [-8.465, 3.369, 20.755], [-6.926, 0.649, 20.754], [-11.539, 3.366, 20.756], [-10.002, 0.649, 20.751], [-13.078, 4.276, 22.504], [-11.539, 1.559, 22.502], [-0.77, 4.27, 22.503], [-14.617, 1.552, 22.501], [-3.847, 4.272, 22.504], [-2.308, 1.551, 22.502], [-6.926, 4.278, 22.504], [-5.386, 1.554, 22.501], [-10.002, 4.282, 22.507], [-8.465, 1.56, 22.502], [-13.076, 2.461, 22.503], [-11.539, 5.184, 22.503], [-0.77, 2.454, 22.504], [-14.616, 5.177, 22.501], [-3.847, 2.455, 22.504], [-2.308, 5.174, 22.502], [-6.927, 2.463, 22.503], [-5.387, 5.179, 22.501], [-10.002, 2.464, 22.506], [-8.464, 5.185, 22.503], [-14.617, 3.362, 24.247], [-13.076, 0.651, 24.243], [-2.309, 3.352, 24.253], [-0.772, 0.637, 24.243], [-5.385, 3.363, 24.246], [-3.845, 0.638, 24.244], [-8.468, 3.38, 24.254], [-6.928, 0.652, 24.243], [-11.535, 3.379, 24.253], [-10.001, 0.662, 24.25]]}}, {"contact_face": "(0001)", "contact_strains_percent": [2.2, 0.1], "area_angstrom2": 104.6, "formula": "B96Hf60Si126", "electron_barrier_eV": 0.43, "hole_barrier_eV": 0.69, "interface_energy_J_per_m2": 1.86, "rough_electron_barriers_at_the_semiconductors_upper_and_lower_faces_from_the_field_in_its_middle_eV": [0.55, 0.3], "depth_of_the_deepest_atom_whose_bonding_differs_from_the_bulks_angstrom": 3.8, "k_mesh": [4, 2, 1], "largest_force_eV_per_angstrom": 0.116, "relaxation_settled": true, "thickest_mixed_layer_angstrom": 0.0, "contact_atoms": 156, "contact_atoms_over_3.6_angstrom_from_the_semiconductors": 132, "structure_from_the_learned_potential": {"lattice_angstrom": [[-7.693, 5.44, 0.0], [-3.846, -10.879, 0.0], [-3.476, -0.03, 39.664]], "species": ["B", "B", "B", "B", "B", "B", "B", "B", "B", "B", "B", "B", "B", "B", "B", "B", "B", "B", "B", "B", "B", "B", "B", "B", "Hf", "Hf", "Hf", "Hf", "Hf", "Hf", "Hf", "Hf", "Hf", "Hf", "Hf", "Hf", "Si", "Si", "Si", "Si", "Si", "Si", "Si", "Si", "Si", "Si", "Si", "Si", "Si", "Si", "Si", "Si", "Si", "Si", "Si", "Si", "Si", "Si", "Si", "Si", "Si", "Si", "Si", "Si", "Si", "Si", "Si", "Si", "Si", "Si", "Si", "Si", "Si", "Si", "Si", "Si", "Si", "Si", "Si", "Si", "Si", "Si", "Si", "Si", "Si", "Si", "Si", "Si", "Si", "Si", "Si", "Si", "Si", "Si", "Si", "Si", "Si", "Si", "Si", "Si", "Si", "Si", "Si", "Si", "Si", "Si", "Si", "Si", "Si", "Si", "Si", "Si", "Si", "Si", "Si", "Si", "Si", "Si", "Si", "Si", "Si", "Si", "Si", "Si", "Si", "Si", "Si", "Si", "Si", "Si", "Si", "Si", "Si", "Si", "Si", "Si", "Si", "Si", "Si", "Si", "Si", "Si", "Si", "Si", "Si", "Si", "Si", "Si", "Si", "Si", "Si", "Si", "Si", "Si", "Si", "Si", "Si", "Si", "Si", "Si", "Si", "Si", "Hf", "Hf", "Hf", "Hf", "Hf", "Hf", "Hf", "Hf", "Hf", "Hf", "Hf", "Hf", "B", "B", "B", "B", "B", "B", "B", "B", "B", "B", "B", "B", "B", "B", "B", "B", "B", "B", "B", "B", "B", "B", "B", "B", "Hf", "Hf", "Hf", "Hf", "Hf", "Hf", "Hf", "Hf", "Hf", "Hf", "Hf", "Hf", "B", "B", "B", "B", "B", "B", "B", "B", "B", "B", "B", "B", "B", "B", "B", "B", "B", "B", "B", "B", "B", "B", "B", "B", "Hf", "Hf", "Hf", "Hf", "Hf", "Hf", "Hf", "Hf", "Hf", "Hf", "Hf", "Hf", "B", "B", "B", "B", "B", "B", "B", "B", "B", "B", "B", "B", "B", "B", "B", "B", "B", "B", "B", "B", "B", "B", "B", "B", "Hf", "Hf", "Hf", "Hf", "Hf", "Hf", "Hf", "Hf", "Hf", "Hf", "Hf", "Hf"], "cartesian_positions_angstrom": [[-6.389, 2.283, -15.6], [-7.779, -2.42, -15.605], [-10.664, -3.78, -15.594], [-7.146, 3.938, -15.589], [-4.581, 2.127, -15.59], [-9.92, -5.431, -15.593], [-4.125, -2.722, -15.586], [-3.828, 0.458, -15.588], [-4.803, -9.066, -15.586], [-7.466, 0.749, -15.58], [-5.549, -7.416, -15.577], [-7.35, -7.256, -15.58], [-8.086, -5.598, -15.58], [-4.884, -1.051, -15.577], [-2.008, 0.306, -15.577], [-6.714, -0.897, -15.577], [-9.585, -2.266, -15.575], [-1.245, -1.358, -15.569], [-4.462, -5.896, -15.56], [-7.009, -4.085, -15.562], [-2.325, -2.882, -15.556], [-5.203, -4.241, -15.555], [-2.656, -6.049, -15.555], [-9.275, 0.909, -15.551], [-5.944, -2.545, -13.954], [-8.839, -3.935, -13.944], [-3.066, -1.199, -13.923], [-5.654, 0.662, -13.909], [-3.737, -7.607, -13.912], [-8.163, 2.413, -13.904], [-5.346, 3.81, -13.904], [-4.028, -10.68, -13.891], [-8.517, -0.772, -13.899], [-2.793, 1.937, -13.892], [-6.274, -5.779, -13.871], [-3.401, -4.391, -13.82], [-7.704, -2.536, -11.905], [-4.072, -2.581, -11.843], [-5.87, -4.088, -11.753], [-4.45, -0.323, -11.73], [-6.91, -0.345, -11.738], [-7.714, 4.021, -11.707], [-7.648, -6.742, -11.69], [-9.99, -2.985, -11.677], [-1.87, -3.252, -11.674], [-5.526, -8.015, -11.65], [-5.785, 2.498, -11.646], [-3.755, -6.352, -11.625], [-0.084, -0.115, -9.692], [-5.68, -9.406, -9.693], [-9.714, -4.19, -9.661], [-7.78, -5.579, -9.605], [-3.844, 0.273, -9.57], [-7.541, 0.138, -9.531], [-1.863, -4.118, -9.525], [-5.796, -4.33, -9.47], [-3.761, -5.494, -9.473], [-5.739, 1.606, -9.456], [-3.843, -1.308, -7.783], [-9.592, -2.796, -7.736], [-5.745, -2.714, -7.756], [-7.673, -1.399, -7.752], [-5.746, -8.167, -7.686], [-7.741, 4.128, -7.662], [-1.934, -2.681, -7.681], [-7.687, -6.812, -7.629], [-3.795, -6.881, -7.621], [-5.801, 2.844, -7.537], [-5.737, -4.054, -5.792], [-5.792, 1.336, -5.749], [-1.922, -4.075, -5.775], [-5.787, -9.519, -5.765], [-9.59, -4.087, -5.768], [-3.86, -0.011, -5.792], [-7.654, -5.416, -5.751], [-0.01, 0.036, -5.75], [-3.83, -5.441, -5.761], [-7.708, -0.03, -5.8], [-3.846, -1.36, -3.846], [-7.693, -6.8, -3.846], [-7.693, 4.08, -3.846], [-3.846, -6.8, -3.846], [-7.693, -1.36, -3.846], [-5.77, -8.159, -3.846], [-5.77, -2.72, -3.846], [-9.616, -2.72, -3.846], [-1.923, -2.72, -3.846], [-5.77, 2.72, -3.846], [-5.77, -9.519, -1.923], [-5.77, -4.08, -1.923], [-9.616, -4.08, -1.923], [-1.923, -4.08, -1.923], [-5.77, 1.36, -1.923], [-3.846, -5.44, -1.923], [-3.846, 0.0, -1.923], [-7.693, 0.0, -1.923], [0.0, 0.0, -1.923], [-7.693, -5.44, -1.923], [-3.846, -6.8, 0.0], [-3.846, -1.36, 0.0], [-7.693, -1.36, 0.0], [-7.693, 4.08, 0.0], [-7.693, -6.8, 0.0], [-1.923, -2.72, 0.0], [-5.77, -8.159, 0.0], [-5.77, 2.72, 0.0], [-9.616, -2.72, 0.0], [-5.77, -2.72, 0.0], [-1.923, -4.08, 1.923], [-5.77, -9.519, 1.923], [-5.77, 1.36, 1.923], [-9.616, -4.08, 1.923], [-5.77, -4.08, 1.923], [0.0, 0.0, 1.923], [-3.846, -5.44, 1.923], [-7.693, -5.44, 1.923], [-7.693, 0.0, 1.923], [-3.846, 0.0, 1.923], [-7.693, 4.08, 3.846], [-3.846, -6.8, 3.846], [-7.693, -6.8, 3.846], [-7.693, -1.36, 3.846], [-3.846, -1.36, 3.846], [-9.616, -2.72, 3.846], [-1.923, -2.72, 3.846], [-5.77, -2.72, 3.846], [-5.77, 2.72, 3.846], [-5.77, -8.159, 3.846], [-3.82, -1.392, 7.412], [-9.652, -4.191, 5.674], [-1.907, -4.098, 5.787], [-5.714, -4.072, 5.788], [-5.812, 1.38, 5.846], [-5.774, -9.453, 5.796], [-7.715, -0.037, 5.827], [-0.076, -0.02, 5.772], [-3.848, 0.096, 5.657], [-7.649, -5.365, 5.682], [-3.806, -5.473, 5.825], [-5.758, 2.921, 7.688], [-7.823, -1.529, 7.68], [-5.773, -2.654, 7.67], [-7.688, -6.645, 7.584], [-3.726, -6.927, 7.712], [-7.787, 4.132, 7.76], [-9.651, -3.005, 7.634], [-5.795, -8.032, 7.724], [-1.951, -2.807, 7.777], [-3.898, 0.204, 9.067], [-2.764, -1.527, 10.121], [-2.922, -3.932, 9.729], [-5.418, -3.519, 9.812], [-0.382, -0.171, 9.826], [-9.857, -4.047, 9.777], [-2.257, 1.721, 9.752], [-7.853, 1.708, 9.925], [-5.174, 2.836, 9.974], [-8.046, -5.768, 9.762], [-5.654, -5.873, 9.986], [-3.018, -6.357, 9.898], [-8.11, -0.808, 9.881], [-5.918, 0.287, 10.106], [-7.155, -7.549, 11.909], [-1.06, -1.728, 12.043], [-9.44, -2.52, 11.966], [-9.782, -5.813, 11.933], [-3.72, 0.124, 12.001], [-6.868, -4.423, 12.016], [-4.6, -9.401, 12.003], [-9.173, 0.574, 12.03], [-6.565, -1.304, 12.079], [-3.978, -3.03, 12.084], [-6.264, 1.918, 12.158], [-4.317, -6.231, 12.18], [-1.848, -0.027, 13.679], [-8.707, -4.274, 13.675], [-5.15, 3.454, 13.706], [-2.6, 1.626, 13.687], [-6.973, 3.609, 13.724], [-10.495, -4.116, 13.684], [-7.726, 5.258, 13.702], [-7.949, -5.928, 13.688], [-4.4, 1.791, 13.701], [-7.639, -2.766, 13.714], [-5.389, -7.755, 13.705], [-7.317, 0.4, 13.736], [-2.914, -1.53, 13.737], [-3.554, -7.909, 13.717], [-2.17, -3.198, 13.733], [-8.07, 2.067, 13.763], [-4.73, -1.383, 13.726], [-5.073, -4.556, 13.74], [-8.379, -1.097, 13.738], [-6.153, -6.08, 13.736], [-5.816, -2.918, 13.746], [-5.489, 0.25, 13.756], [-3.246, -4.711, 13.751], [-2.483, -6.38, 13.745], [-4.317, -6.234, 15.45], [-6.889, -4.422, 15.448], [-7.198, -7.59, 15.44], [-3.662, 0.126, 15.444], [-3.991, -3.052, 15.459], [-9.443, -2.613, 15.447], [-9.757, -5.77, 15.434], [-6.23, 1.933, 15.452], [-6.56, -1.247, 15.46], [-4.631, -9.406, 15.429], [-1.106, -1.686, 15.451], [-9.122, 0.568, 15.464], [-3.565, -7.896, 17.172], [-6.13, -6.081, 17.174], [-2.6, 1.628, 17.172], [-2.922, -1.544, 17.178], [-3.247, -4.722, 17.179], [-8.695, -4.269, 17.175], [-5.166, 3.441, 17.172], [-5.486, 0.267, 17.176], [-5.809, -2.91, 17.179], [-7.729, 5.255, 17.171], [-8.05, 2.081, 17.178], [-8.375, -1.097, 17.18], [-2.494, -6.381, 17.178], [-5.058, -4.566, 17.178], [-5.377, -7.74, 17.171], [-1.849, -0.028, 17.174], [-2.171, -3.202, 17.179], [-7.622, -2.754, 17.177], [-7.942, -5.926, 17.173], [-4.413, 1.783, 17.173], [-4.734, -1.389, 17.177], [-10.507, -4.113, 17.172], [-6.977, 3.597, 17.172], [-7.298, 0.422, 17.18], [-4.312, -6.229, 18.905], [-6.876, -4.416, 18.906], [-7.195, -7.587, 18.902], [-3.669, 0.121, 18.903], [-3.991, -3.054, 18.905], [-9.44, -2.603, 18.905], [-9.759, -5.774, 18.903], [-6.233, 1.933, 18.904], [-6.554, -1.242, 18.906], [-4.63, -9.4, 18.903], [-1.104, -1.692, 18.903], [-9.119, 0.572, 18.905], [-3.561, -7.892, 20.632], [-6.128, -6.08, 20.634], [-2.601, 1.629, 20.632], [-2.923, -1.545, 20.631], [-3.243, -4.718, 20.632], [-8.69, -4.267, 20.634], [-5.165, 3.441, 20.632], [-5.487, 0.268, 20.632], [-5.807, -2.906, 20.634], [-7.727, 5.255, 20.632], [-8.051, 2.082, 20.631], [-8.37, -1.093, 20.633], [-2.49, -6.377, 20.633], [-5.055, -4.564, 20.634], [-5.376, -7.737, 20.633], [-1.849, -0.028, 20.632], [-2.171, -3.202, 20.632], [-7.618, -2.751, 20.634], [-7.939, -5.924, 20.635], [-4.413, 1.784, 20.632], [-4.734, -1.39, 20.632], [-10.501, -4.111, 20.634], [-6.977, 3.597, 20.631], [-7.298, 0.423, 20.632], [-4.312, -6.225, 22.367], [-6.871, -4.416, 22.371], [-7.196, -7.584, 22.366], [-3.672, 0.121, 22.363], [-3.993, -3.052, 22.366], [-9.431, -2.601, 22.366], [-9.753, -5.774, 22.369], [-6.236, 1.936, 22.362], [-6.55, -1.242, 22.368], [-4.625, -9.398, 22.362], [-1.104, -1.69, 22.356], [-9.12, 0.574, 22.357]]}, "structure_relaxed_in_r2scan": {"lattice_angstrom": [[-7.693, 5.44, 0.0], [-3.846, -10.879, 0.0], [-3.468, -0.027, 39.707]], "species": ["B", "B", "B", "B", "B", "B", "B", "B", "B", "B", "B", "B", "B", "B", "B", "B", "B", "B", "B", "B", "B", "B", "B", "B", "Hf", "Hf", "Hf", "Hf", "Hf", "Hf", "Hf", "Hf", "Hf", "Hf", "Hf", "Hf", "Si", "Si", "Si", "Si", "Si", "Si", "Si", "Si", "Si", "Si", "Si", "Si", "Si", "Si", "Si", "Si", "Si", "Si", "Si", "Si", "Si", "Si", "Si", "Si", "Si", "Si", "Si", "Si", "Si", "Si", "Si", "Si", "Si", "Si", "Si", "Si", "Si", "Si", "Si", "Si", "Si", "Si", "Si", "Si", "Si", "Si", "Si", "Si", "Si", "Si", "Si", "Si", "Si", "Si", "Si", "Si", "Si", "Si", "Si", "Si", "Si", "Si", "Si", "Si", "Si", "Si", "Si", "Si", "Si", "Si", "Si", "Si", "Si", "Si", "Si", "Si", "Si", "Si", "Si", "Si", "Si", "Si", "Si", "Si", "Si", "Si", "Si", "Si", "Si", "Si", "Si", "Si", "Si", "Si", "Si", "Si", "Si", "Si", "Si", "Si", "Si", "Si", "Si", "Si", "Si", "Si", "Si", "Si", "Si", "Si", "Si", "Si", "Si", "Si", "Si", "Si", "Si", "Si", "Si", "Si", "Si", "Si", "Si", "Si", "Si", "Si", "Hf", "Hf", "Hf", "Hf", "Hf", "Hf", "Hf", "Hf", "Hf", "Hf", "Hf", "Hf", "B", "B", "B", "B", "B", "B", "B", "B", "B", "B", "B", "B", "B", "B", "B", "B", "B", "B", "B", "B", "B", "B", "B", "B", "Hf", "Hf", "Hf", "Hf", "Hf", "Hf", "Hf", "Hf", "Hf", "Hf", "Hf", "Hf", "B", "B", "B", "B", "B", "B", "B", "B", "B", "B", "B", "B", "B", "B", "B", "B", "B", "B", "B", "B", "B", "B", "B", "B", "Hf", "Hf", "Hf", "Hf", "Hf", "Hf", "Hf", "Hf", "Hf", "Hf", "Hf", "Hf", "B", "B", "B", "B", "B", "B", "B", "B", "B", "B", "B", "B", "B", "B", "B", "B", "B", "B", "B", "B", "B", "B", "B", "B", "Hf", "Hf", "Hf", "Hf", "Hf", "Hf", "Hf", "Hf", "Hf", "Hf", "Hf", "Hf"], "cartesian_positions_angstrom": [[-6.398, 2.282, -15.593], [-7.79, -2.417, -15.607], [-10.673, -3.778, -15.597], [-7.151, 3.934, -15.594], [-4.594, 2.123, -15.584], [-9.929, -5.432, -15.589], [-4.138, -2.718, -15.594], [-3.84, 0.456, -15.583], [-4.811, -9.057, -15.584], [-7.477, 0.749, -15.583], [-5.554, -7.414, -15.583], [-7.361, -7.257, -15.584], [-8.099, -5.603, -15.582], [-4.896, -1.055, -15.588], [-2.022, 0.303, -15.574], [-6.723, -0.899, -15.592], [-9.596, -2.264, -15.587], [-1.26, -1.353, -15.582], [-4.469, -5.894, -15.567], [-7.019, -4.077, -15.583], [-2.334, -2.879, -15.578], [-5.212, -4.233, -15.579], [-2.665, -6.051, -15.564], [-9.287, 0.912, -15.564], [-5.959, -2.544, -13.923], [-8.86, -3.932, -13.939], [-3.065, -1.206, -13.914], [-5.676, 0.643, -13.889], [-3.744, -7.603, -13.904], [-8.186, 2.431, -13.89], [-5.357, 3.816, -13.89], [-4.035, -10.688, -13.904], [-8.515, -0.77, -13.875], [-2.81, 1.937, -13.866], [-6.285, -5.779, -13.87], [-3.402, -4.386, -13.837], [-7.744, -2.581, -11.841], [-4.11, -2.618, -11.795], [-5.918, -4.157, -11.789], [-4.406, -0.335, -11.715], [-6.912, -0.412, -11.708], [-7.66, 4.029, -11.744], [-7.612, -6.747, -11.681], [-10.026, -3.015, -11.693], [-1.918, -3.341, -11.703], [-5.511, -8.029, -11.638], [-5.707, 2.448, -11.661], [-3.8, -6.274, -11.651], [-0.067, -0.154, -9.692], [-5.637, -9.417, -9.686], [-9.731, -4.183, -9.661], [-7.786, -5.574, -9.604], [-3.817, 0.281, -9.563], [-7.518, 0.146, -9.519], [-1.846, -4.112, -9.525], [-5.792, -4.31, -9.49], [-3.758, -5.487, -9.468], [-5.712, 1.615, -9.444], [-3.834, -1.307, -7.784], [-9.593, -2.791, -7.739], [-5.743, -2.706, -7.763], [-7.671, -1.394, -7.752], [-5.739, -8.169, -7.685], [-7.737, 4.114, -7.655], [-1.931, -2.689, -7.676], [-7.681, -6.804, -7.627], [-3.795, -6.875, -7.618], [-5.79, 2.847, -7.526], [-5.733, -4.049, -5.796], [-5.787, 1.329, -5.747], [-1.924, -4.078, -5.771], [-5.787, -9.516, -5.763], [-9.587, -4.084, -5.772], [-3.853, -0.017, -5.792], [-7.648, -5.413, -5.752], [-0.008, 0.038, -5.753], [-3.831, -5.438, -5.759], [-7.708, -0.031, -5.798], [-3.846, -1.36, -3.846], [-7.693, -6.8, -3.846], [-7.693, 4.08, -3.846], [-3.846, -6.8, -3.846], [-7.693, -1.36, -3.846], [-5.77, -8.159, -3.846], [-5.77, -2.72, -3.846], [-9.616, -2.72, -3.846], [-1.923, -2.72, -3.846], [-5.77, 2.72, -3.846], [-5.77, -9.519, -1.923], [-5.77, -4.08, -1.923], [-9.616, -4.08, -1.923], [-1.923, -4.08, -1.923], [-5.77, 1.36, -1.923], [-3.846, -5.44, -1.923], [-3.846, 0.0, -1.923], [-7.693, 0.0, -1.923], [0.0, 0.0, -1.923], [-7.693, -5.44, -1.923], [-3.846, -6.8, 0.0], [-3.846, -1.36, 0.0], [-7.693, -1.36, 0.0], [-7.693, 4.08, 0.0], [-7.693, -6.8, 0.0], [-1.923, -2.72, 0.0], [-5.77, -8.159, 0.0], [-5.77, 2.72, 0.0], [-9.616, -2.72, 0.0], [-5.77, -2.72, 0.0], [-1.923, -4.08, 1.923], [-5.77, -9.519, 1.923], [-5.77, 1.36, 1.923], [-9.616, -4.08, 1.923], [-5.77, -4.08, 1.923], [0.0, 0.0, 1.923], [-3.846, -5.44, 1.923], [-7.693, -5.44, 1.923], [-7.693, 0.0, 1.923], [-3.846, 0.0, 1.923], [-7.693, 4.08, 3.846], [-3.846, -6.8, 3.846], [-7.693, -6.8, 3.846], [-7.693, -1.36, 3.846], [-3.846, -1.36, 3.846], [-9.616, -2.72, 3.846], [-1.923, -2.72, 3.846], [-5.77, -2.72, 3.846], [-5.77, 2.72, 3.846], [-5.77, -8.159, 3.846], [-3.841, -1.41, 7.374], [-9.649, -4.2, 5.65], [-1.9, -4.09, 5.793], [-5.713, -4.072, 5.78], [-5.827, 1.374, 5.84], [-5.785, -9.471, 5.775], [-7.722, -0.042, 5.817], [-0.074, -0.016, 5.754], [-3.871, 0.092, 5.642], [-7.646, -5.364, 5.665], [-3.798, -5.468, 5.824], [-5.784, 2.903, 7.689], [-7.84, -1.542, 7.656], [-5.797, -2.669, 7.666], [-7.713, -6.659, 7.552], [-3.737, -6.925, 7.72], [-7.801, 4.142, 7.729], [-9.658, -3.014, 7.6], [-5.806, -8.033, 7.682], [-1.962, -2.798, 7.785], [-3.856, 0.194, 9.035], [-2.701, -1.564, 10.086], [-2.971, -3.954, 9.706], [-5.393, -3.63, 9.764], [-0.462, -0.215, 9.836], [-9.714, -3.955, 9.791], [-2.24, 1.727, 9.71], [-7.87, 1.625, 9.841], [-5.197, 2.912, 9.985], [-8.002, -5.793, 9.737], [-5.613, -5.957, 9.911], [-2.978, -6.531, 9.942], [-8.103, -0.923, 9.898], [-5.905, 0.258, 10.066], [-7.159, -7.542, 11.921], [-1.052, -1.687, 12.08], [-9.43, -2.516, 12.009], [-9.775, -5.768, 11.896], [-3.706, 0.126, 11.985], [-6.865, -4.406, 11.991], [-4.591, -9.388, 11.992], [-9.169, 0.579, 12.005], [-6.562, -1.258, 12.085], [-3.974, -3.013, 12.068], [-6.251, 1.928, 12.137], [-4.316, -6.205, 12.154], [-1.847, -0.004, 13.702], [-8.698, -4.264, 13.694], [-5.149, 3.462, 13.711], [-2.598, 1.638, 13.71], [-6.964, 3.628, 13.725], [-10.494, -4.104, 13.712], [-7.718, 5.278, 13.724], [-7.95, -5.91, 13.698], [-4.4, 1.803, 13.706], [-7.624, -2.747, 13.721], [-5.39, -7.735, 13.709], [-7.305, 0.429, 13.754], [-2.911, -1.517, 13.743], [-3.557, -7.892, 13.727], [-2.169, -3.183, 13.741], [-8.06, 2.082, 13.767], [-4.722, -1.368, 13.728], [-5.07, -4.539, 13.743], [-8.37, -1.079, 13.751], [-6.152, -6.068, 13.726], [-5.812, -2.902, 13.747], [-5.482, 0.274, 13.765], [-3.245, -4.696, 13.753], [-2.483, -6.357, 13.753], [-4.314, -6.216, 15.472], [-6.882, -4.408, 15.462], [-7.194, -7.57, 15.456], [-3.661, 0.138, 15.467], [-3.991, -3.041, 15.477], [-9.439, -2.594, 15.463], [-9.755, -5.758, 15.459], [-6.227, 1.943, 15.472], [-6.555, -1.234, 15.476], [-4.628, -9.39, 15.457], [-1.098, -1.678, 15.468], [-9.118, 0.582, 15.48], [-3.563, -7.884, 17.194], [-6.128, -6.07, 17.19], [-2.598, 1.638, 17.189], [-2.92, -1.534, 17.195], [-3.244, -4.71, 17.198], [-8.693, -4.258, 17.188], [-5.162, 3.451, 17.191], [-5.486, 0.276, 17.198], [-5.808, -2.898, 17.196], [-7.727, 5.266, 17.188], [-8.049, 2.092, 17.199], [-8.372, -1.086, 17.194], [-2.494, -6.369, 17.193], [-5.059, -4.555, 17.193], [-5.377, -7.727, 17.186], [-1.849, -0.018, 17.19], [-2.171, -3.191, 17.193], [-7.622, -2.743, 17.192], [-7.942, -5.915, 17.187], [-4.413, 1.796, 17.189], [-4.737, -1.378, 17.193], [-10.506, -4.101, 17.186], [-6.978, 3.609, 17.191], [-7.299, 0.434, 17.194], [-4.311, -6.22, 18.924], [-6.876, -4.407, 18.924], [-7.196, -7.577, 18.922], [-3.667, 0.128, 18.923], [-3.991, -3.046, 18.924], [-9.437, -2.596, 18.924], [-9.759, -5.766, 18.922], [-6.23, 1.94, 18.923], [-6.555, -1.234, 18.926], [-4.63, -9.392, 18.92], [-1.102, -1.686, 18.923], [-9.118, 0.579, 18.924], [-3.562, -7.885, 20.656], [-6.128, -6.072, 20.656], [-2.6, 1.635, 20.656], [-2.922, -1.537, 20.657], [-3.242, -4.713, 20.655], [-8.691, -4.26, 20.657], [-5.165, 3.447, 20.657], [-5.487, 0.274, 20.657], [-5.807, -2.9, 20.66], [-7.728, 5.261, 20.656], [-8.051, 2.088, 20.655], [-8.371, -1.086, 20.658], [-2.494, -6.369, 20.659], [-5.058, -4.555, 20.657], [-5.376, -7.728, 20.659], [-1.852, -0.02, 20.654], [-2.173, -3.195, 20.656], [-7.62, -2.744, 20.656], [-7.942, -5.916, 20.66], [-4.416, 1.793, 20.656], [-4.737, -1.382, 20.657], [-10.504, -4.103, 20.654], [-6.979, 3.604, 20.657], [-7.301, 0.431, 20.654], [-4.31, -6.219, 22.393], [-6.87, -4.412, 22.394], [-7.198, -7.579, 22.386], [-3.668, 0.13, 22.386], [-3.992, -3.046, 22.385], [-9.434, -2.599, 22.386], [-9.76, -5.769, 22.386], [-6.235, 1.935, 22.387], [-6.55, -1.229, 22.383], [-4.632, -9.395, 22.384], [-1.106, -1.689, 22.378], [-9.12, 0.582, 22.384]]}}], "notes_on_the_results": {"notes": ["the search could add or remove atoms at the chemical potentials given, as if from a reservoir, and the interface energy includes what that gained; had the two crystals been their only source, with pure elements left over, the same cells would give 3.23 J/m², or less if those elements reacted in turn"]}, "run_times": ["structure search with the learned potential PET-MAD, 8 runs (148 to 286 atoms): 493 to 1,415 s each on 16 vCPUs (AMD EPYC, Intel Xeon).", "r²SCAN relaxation in our DFT code (286 atoms): 477 s on 60 vCPUs (AMD EPYC).", "r²SCAN single point in our DFT code (286 atoms): 817 s on 60 vCPUs (AMD EPYC).", "r²SCAN relaxation in our DFT code, 2 runs (234 to 282 atoms): 325 to 481 s each on 16 vCPUs (AMD EPYC, Intel Xeon).", "r²SCAN single point in our DFT code, 2 runs (234 to 282 atoms): 300 to 531 s each on 16 vCPUs (AMD EPYC)."]}